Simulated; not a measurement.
{"material": "MnAs on 3C-SiC(110)", "family": "contacts to silicon carbide", "design": {"semiconductor": "3C-SiC", "face": "(110)", "contact": "MnAs"}, "method": "Our DFT code. The contact is strained by up to 7% to fit the semiconductor's face, in up to eight orientations. For each, the learned potential PET-MAD searches where the two crystals end and how their outer atoms lie. Cells are ranked by its interface energy plus its energy for straining 1 nm of the contact. The lowest four, of those within 0.4 J/m² of the lowest, are relaxed in r²SCAN with PAW at 480 eV. Each alternates semiconductor and contact, with no vacuum and two interfaces, which are searched separately. Unless the face is polar, its barrier is the mean of the two. The electrostatic potential in the semiconductor's middle places the bulk's HSE06 band edges against r²SCAN's Fermi level, and the result is the mean over the cells. A cell's k-mesh is shifted to leave out the zone's centre and its other high-symmetry points, so that r²SCAN's narrow gap holds the Fermi level back less. VASP supplied the edges' small steps from the k-mesh to the true extrema, and the valence edge's rise by spin–orbit coupling.", "check_against_measurements": {"summary": "This method failed its comparison with measurements on such contacts. Against 8 published barriers of cleanly laid or reacted contacts on bare 6H-SiC, it was 0.39 eV off (root mean square), and 0.18 eV too high on average. Seven more, on oxygen-covered 3C-SiC, were 0.71 eV too low. Over all 15, the difference between two contacts was 0.51 eV off, which is worse than the 0.41 eV of predicting none, and had the right sign in only 12 of 23 pairs that differ by 0.2 eV or more. Most compounds, and interface energies, are unchecked. The calculated gaps are 0.11 to 0.14 eV under the measured ones in Hara's thesis (Kyoto University). So these values are this method's, and aren't known to be a real contact's.", "properties": {}}, "no_result": "1 of its 1 cells gave no result, as their electrons didn't reach self-consistency, their distances or energies were impossible, or their runs were lost.", "run_times": ["structure search with the learned potential PET-MAD (129 atoms): 735 s on 16 vCPUs (AMD EPYC)."]}